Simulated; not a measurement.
{"formula": "Li4SrCaSi2O8", "space_group": "Pbcm", "property": "band gap", "method": {"name": "HSE06, without phonons or spin–orbit coupling, but for the values that name the coupling", "program": "dft"}, "values": {"band_gap_eV": 6.74, "gap_type": "direct", "valence_top_at": "Γ", "conduction_bottom_at": "Γ", "least_direct_gap_eV": 6.74, "band_gap_with_spin_orbit_eV": 6.74}, "structure": {"cell": {"a": 4.975, "b": 9.911, "c": 14.031}, "sites": [["Li", "8e", 0.0162, 0.2236, 0.1281], ["Li", "8e", 0.458, 0.5032, 0.628], ["Sr", "4d", 0.4454, 0.7317, 0.25], ["Ca", "4a", 0, 0, 0], ["Si", "4c", 0.5173, 0.25, 0], ["Si", "4d", 0.0255, 0.4753, 0.25], ["O", "4d", 0.0791, 0.3114, 0.25], ["O", "4d", 0.2983, 0.0001, 0.25], ["O", "8e", 0.1661, 0.5448, 0.1555], ["O", "8e", 0.2894, 0.6648, 0.5733], ["O", "8e", 0.3215, 0.1506, 0.0617]], "relaxed_in": "r²SCAN", "starting_structure": "a calculated one from the Materials Project"}, "ground_state": {"method": "r²SCAN", "program": "dft", "energy_above_hull_meV_per_atom": 0, "band_gap_eV": 5.67, "magnetic_order": "none"}, "notes_on_the_results": {"notes": ["Spin–orbit coupling doesn't change the gap in r²SCAN on this structure, and so is taken not to change HSE06's."], "on_the_method": {"known_error": "In our tests on 19 crystals other than halides to which it gave over 6 eV, HSE06 missed the measured gap, mostly an edge of absorption, by 0.65 eV on average, and was usually too narrow."}}, "run_times": {"this_property": ["HSE06 single point with band energies (64 atoms, 8 k-points, bands at 4 k-points): 28 s on 32 vCPUs (AMD EPYC).", "r²SCAN+SOC single point with band energies (64 atoms, 16 k-points, with a search for the band edges over many further k-points): 54 s on 16 vCPUs (AMD EPYC).", "Together these used 29 vCPU-minutes.", "Of these, the runs added for a study of the band edges with spin–orbit coupling (methods run: r²SCAN+SOC) used 14 vCPU-minutes.", "A calculation may also rest on runs that weren't added for it."]}}